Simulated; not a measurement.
{"formula": "CdF2", "space_group": "Fm-3m", "property": "the electronic and static permittivities, Born charges and optical vibrations at Γ", "method": {"name": "the dielectric response, starting from the crystal as relaxed in r²SCAN0", "program": "our DFT code", "run_in": "r²SCAN0", "as_run": ["Our DFT code calculated the response to a field and the vibrations at Γ by perturbation theory in r²SCAN0, for the relaxed crystal."], "by_quantity": ["birefringence: r²SCAN0, of the electrons alone, at long wavelengths; in size", "refractive index: r²SCAN0, of the electrons alone, at long wavelengths"], "in_general": "Perturbation theory gives the electronic permittivity and, except in most magnets, the Born charges. Where it can't take the ground state's functional, another stands in. Harmonic vibrations give the ions' part. Against measurements, r²SCAN's electronic permittivity was typically 5% off (HSE06's 2%), at worst 31% high or 66% low, and the top frequency 3%. Across 120 crystals, r²SCAN's static permittivity was typically 4% off below 20, and 21% above. Our DFT code gives the electrons' response and force constants. A repeat uses VASP. Our own scripts take slopes where runs give only forces or Berry phases, impose symmetry and sum rules, find the modes, and apply Gonze and Lee's formulas."}, "notes": ["Our DFT code calculated the response to a field and the vibrations at Γ by perturbation theory in r²SCAN0, for the relaxed crystal."], "structure": {"cell": {"a": 5.36}, "sites": [["Cd", "4a", 0, 0, 0], ["F", "8c", 0.25, 0.25, 0.25]], "relaxed_in": "r²SCAN0", "starting_structure": "a measured one from the Crystallography Open Database"}, "values": {"electronic_permittivity": 2.43, "static_permittivity": 7.6, "refractive_index": 1.558, "birefringence": 0, "lowest_optical_vibration_at_Γ_in_cm⁻¹": 227, "highest_vibration_at_Γ_without_the_longitudinal_shift_in_cm⁻¹": 320, "highest_vibration_at_Γ_with_the_longitudinal_shift_in_cm⁻¹": 402}, "notes_on_the_results": {"notes": ["Electronic permittivity ε∞, with the ions held: 2.43. Well below the gap and above the vibrations, the mean gives a refractive index of 1.558.", "Born charges in e, as means over directions: Cd +2.44, F −1.22.", "Static permittivity, with the ions free and the cell held: 7.61. The ions' part comes from the vibration at 227 cm⁻¹, whose kinetic energy is 75% F and 25% Cd.", "Optical vibrations at Γ, without the longitudinal shift, in cm⁻¹: 227* (×3), 320 (×3). Those marked * are infrared-active. The lowest one's kinetic energy is 75% F and 25% Cd, and the highest one's 100% F. With the field that a long polar wave brings, the highest frequency in any direction is 402 cm⁻¹, and that vibration's kinetic energy is 75% F and 25% Cd."]}, "run_times": {"this_calculation": ["Our DFT code, r²SCAN0 DFPT Γ-point phonons with their ground state (3 atoms, 6×6×6 k-mesh): 22 s on 16 vCPUs (Intel Xeon).", "Our DFT code, r²SCAN0 single point (3 atoms, 4×4×4 k-mesh): 7 s on 16 vCPUs (Intel Xeon).", "Our DFT code, r²SCAN0 DFPT permittivity and Born charges with their ground state (3 atoms, 4×4×4 k-mesh): 5 s on 16 vCPUs (Intel Xeon).", "Together these used 9.1 vCPU-minutes."]}}